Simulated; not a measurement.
{"formula": "LiSb3O4Br2", "space_group": "Amm2", "property": "spin–orbit splittings at the band edges", "method": {"name": "r²SCAN with spin–orbit coupling", "program": "dft", "known_error": "In our tests on 11 semiconductors with no atom heavier than tellurium, r²SCAN's split-off energies were typically 5% under the measured ones (in Carrier and Wei, arXiv:cond-mat/0403409), while its gaps are usually too narrow, and its spin splittings have had only one test against measurement (Sakano et al., arXiv:1205.3005)."}, "notes": ["The bands, and so the gap, were made self-consistent with spin–orbit coupling, with no atom moved.", "The ground state's gap with the coupling is from another run, whose band edges were sought in another way.", "Coordinates of k are in the reciprocal axes of the conventional cell.", "The remaining notes are on the crystal's structure and ground state.", "The gap in r²SCAN is typically 20 to 30% too narrow, by our tests."], "structure": {"cell": {"a": 5.343, "b": 5.354, "c": 12.328}, "sites": [["Li", "2a", 0, 0, 0], ["Sb", "2a", 0, 0, 0.3489], ["Sb", "2b", 0.5, 0, 0.5257], ["Sb", "2b", 0.5, 0, 0.8504], ["O", "8f", 0.2562, 0.243, 0.4358], ["Br", "2a", 0, 0, 0.6922], ["Br", "2b", 0.5, 0, 0.1808]], "relaxed_in": "r²SCAN", "starting_structure": "a calculated one, made by putting other elements into a structure from the Materials Project or the Crystallography Open Database and relaxing it with the learned potential PET-OMat"}, "values": {"r²SCAN_gap_without_the_coupling_eV": 2.03, "r²SCAN_gap_with_the_coupling_eV": 1.93, "valence_top_at": "near k = (0.5, 0.58, 0.01)", "conduction_bottom_at": "near k = (0.04, 0, 1)", "valence_spin_splitting_meV": 8, "conduction_spin_splitting_meV": 77, "conduction_spin_splitting_coefficient_α_eV_Å": 0.82}, "ground_state": {"method": "r²SCAN", "program": "dft", "energy_above_hull_meV_per_atom": 20, "magnetic_order": "none"}, "notes_on_the_results": {"notes": ["Without the coupling, neither edge is a threefold level that lies clear of the other bands, so no split-off energy is given.", "Spins at the valence edge: the band's two branches lie 7.8 meV apart. The edge is a valley away from the k-points at which time reversal makes them meet, so it has no linear coefficient.", "Spins at the conduction edge: the band's two branches lie 77 meV apart. The edge lies 0.049 Å⁻¹ from the zone-boundary point k = (0, 0, 1), where time reversal makes them meet, and 20 meV lower than the band there. Near that point they part by 2αk, with a linear coefficient α of 0.82 eV Å along [1 0 0], 0.56 along [0 1 0], and next to nothing at right angles to both. The spins circle round the point at right angles to k, in Rashba's pattern. Their component along any one axis makes up at most 70% of their squared length, with each direction of k weighted by its splitting squared. Rashba's pattern makes up 96% of the spins' squared length, with the same weights."]}, "run_times": {"this_property": ["r²SCAN+SOC single point with band energies (10 atoms, 75 k-points, with a search for the band edges over many further k-points): 23 s on 16 vCPUs (AMD EPYC)."]}}